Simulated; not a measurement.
{"formula": "Cs3Ag2HP4O14", "space_group": "P-1", "property": "band gap", "method": {"name": "HSE06, without phonons or spin–orbit coupling", "program": "dft", "known_error": "We have no test on such magnets, and in our tests on 44 magnetic insulators of 3d metals HSE06 missed the measured gap by 0.7 eV on average."}, "notes": ["Whether the gap is direct is judged in the zone of the magnetic cell, which is twice as large as the crystal's primitive cell and folds its bands.", "The remaining notes are on the crystal's structure and ground state.", "r²SCAN can choose the wrong magnetic order, or give one to a crystal that really has none."], "values": {"band_gap_eV": 2.41, "gap_type": "direct", "least_direct_gap_eV": 2.41, "sizes_of_the_largest_moments_within_atomic_spheres_μB": {"Ag": 0.54}}, "structure": {"cell": {"a": 5.6, "b": 6.157, "c": 13.532, "alpha": 94.75, "beta": 99.8, "gamma": 115.43}, "sites": [["Cs", "1a", 0, 0, 0], ["Cs", "2i", 0.2048, 0.8458, 0.5773], ["Ag", "2i", 0.0125, 0.7343, 0.2715], ["H", "1e", 0.5, 0.5, 0], ["P", "2i", 0.4151, 0.4759, 0.3289], ["P", "2i", 0.442, 0.6899, 0.1476], ["O", "2i", 0.2537, 0.1477, 0.8129], ["O", "2i", 0.281, 0.6298, 0.3664], ["O", "2i", 0.2978, 0.2215, 0.3505], ["O", "2i", 0.2736, 0.3815, 0.632], ["O", "2i", 0.2793, 0.8243, 0.1699], ["O", "2i", 0.357, 0.4561, 0.2049], ["O", "2i", 0.366, 0.5814, 0.0345]], "relaxed_in": "r²SCAN", "starting_structure": "a calculated one from the Open Quantum Materials Database"}, "ground_state": {"method": "r²SCAN", "program": "dft", "energy_above_hull_meV_per_atom": 7, "band_gap_eV": 0.94, "magnetic_order": "antiferromagnetic"}, "run_times": {"this_property": ["HSE06 single point with band energies (48 atoms, 8 k-points, bands at 7 k-points, spin-polarised): 1.7 min on 32 vCPUs (Intel Xeon)."]}}